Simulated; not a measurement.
{"formula": "HfPdPtAu", "space_group": "I-4m2", "property": "optical response and colour of a metal", "method": {"name": "r²SCAN", "program": "dft", "known_error": "In our tests on 21 metals, its reflectance near 633 nm missed the measured one by 4 percentage points in the median, but by 19 to 28 in copper, TiN and AuAl₂, and in an earlier test by 38 in VN."}, "notes": ["The spectrum is that of independent particles, without local fields or spin–orbit coupling. The free electrons' damping isn't calculated, but taken as 0.1 eV. The transitions between bands are smeared by 0.1 eV, and their lifetimes, which would smooth peaks and dips, are left out.", "A reflectance is a flat surface's at normal incidence, and the colour is that of its mirror reflection in daylight. They and ε are means over polarisations. The film is free-standing and has that mean ε, and the sunlight is AM1.5G. The sphere is far smaller than the wavelength, and a value for a range is a mean over photon energy. The dip is the lowest clear local minimum from 390 to 750 nm, and its place is only rough.", "r²SCAN puts the filled d bands of Au too high, so any transitions from them begin too low, in a true metal by some tenths of an eV.", "The lowest plasmon is taken as the first energy at which ε₁ rises through zero with an ε₂ under 2, or under 5 if that zero is sharp. The strongest peak of energy loss can lie far higher. Over 8 eV ε₁ often grazes zero, so the plasmon can be many eV wide, and another zero could have counted. Its energy hasn't been tested against measurement."], "values": {"unscreened_plasma_energy_of_free_electrons_eV": 4.76, "least_unscreened_plasma_energy_over_polarisations_eV": 4.36, "polarisation_of_plasmon_and_onset": "along c", "lowest_plasmon_eV": 12.17, "interband_onset_eV": 0.82, "reflectance_percent": {"450 nm": 51, "550 nm": 49, "633 nm": 55, "650 nm": 54}, "permittivity_at_633_nm": {"ε1": 12, "ε2": 29}, "dip_in_reflectance": {"wavelength_nm": 520, "reflectance_percent": 48}, "interband_ε2": {"0.5 eV": 0.1, "0.75 eV": 1.5, "1 eV": 6.1, "1.25 eV": 8.3, "1.5 eV": 13, "2 eV": 28, "3 eV": 19, "5 eV": 13}, "colour_CIELAB": {"L*": 76, "a*": 5, "b*": -1, "C*": 5}, "sunlight_absorbed_by_an_opaque_piece_percent": 50, "daylight_through_a_10_nm_film_percent": 20, "width_of_hyperbolic_range_eV": 0.01, "absorption_of_a_small_sphere_in_water_um2_per_um3": {"400 to 700 nm": 9.7, "700 to 1350 nm": 4.3}, "mean_interband_ε2_from_800_to_2500_nm": 5.9}, "structure": {"cell": {"a": 4.06, "c": 8.043}, "sites": [["Hf", "2a", 0, 0, 0], ["Pd", "2c", 0, 0.5, 0.25], ["Pt", "2d", 0, 0.5, 0.75], ["Au", "2b", 0, 0, 0.5]], "relaxed_in": "r²SCAN", "starting_structure": "a calculated one from the Alexandria database"}, "ground_state": {"method": "r²SCAN", "program": "dft", "energy_above_hull_meV_per_atom": 10, "magnetic_order": "none"}, "notes_on_the_results": {"notes": ["The free electrons' plasma energy is 4.76 eV (4.4 across c and 5.5 along c). The plasmon is given for light polarised along c, where the crystal conducts best. That polarisation's ε₁ first rises through zero at 1.09 eV, but with an ε₂ of 5.8 that is too damped to count as a plasmon. The lowest zero that is sharp, or has little loss, is the plasmon at 12.17 eV.", "Up to 8 eV, the mean ε₂ of the transitions between bands has a local peak of 28 at 1.9 eV. For light polarised along c, the ε₂ of the transitions between bands first reaches 1 at 0.82 eV. A clear window, in which it stays under 1 just above the plasmon, is looked for only where the plasmon lies under 5 eV.", "At 633 nm, depending on the polarisation, it reflects 57% across c and 50% along c, a contrast of 7 points.", "Between 0.5 and 5 eV, a small sphere of it in water absorbs with its most prominent peak at 1.02 eV, where its cross-section for each volume is 8.7 μm² per μm³ and ε is −3.5 + 5.6i for the polarisation that absorbs most. By 5 eV that cross-section has risen further, to 43. The sphere's plasmon needs ε₁ near −3.5 and a small ε₂.", "From 0.78 eV to 1.08 eV, ε₁ is negative for one polarisation and positive for another, and that is the widest of several such stretches. But to count as hyperbolic it has to be larger in size than ε₂ in both, and no such range is 0.05 eV wide. Within that stretch it comes nearest at 0.98 eV, where ε is 10 + 9.8i across c and −6.0 + 5.5i along c."]}, "run_times": {"this_property": ["r²SCAN single point with independent-particle optics (4 atoms, 864 k-points, 77 bands, k·p interpolation between the k-points): 67 s on 4 vCPUs (AMD EPYC)."]}}